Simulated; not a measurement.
{"what": "The passage of one Sc atom through monolayer 1H-WS₂ with one S vacancy in the upper face.", "series": ["Metals through monolayer 1H-WS₂ with one S vacancy in the upper face (the metal changes)", "Sc through openings in monolayer 1H-WS₂ (the opening changes)", "Sc through sheets with one chalcogen vacancy in the upper face (the sheet changes)"], "method": "Plane-wave PAW DFT in our DFT code, with a smooth cutoff about 330 eV, Gaussian smearing of 0.01 eV, a dipole correction and a search for lower electronic states at each minimum and top. Structures, and every value that names no other method, are from r²SCAN+rVV10 on Γ alone, at its own lattice constant. The values of HSE06+rVV10, rev-vdW-DF2, RPBE are single points at those structures, and not their own minima or saddles. HSE06's rVV10 has our DFT code's own fitted damping. RPBE has no dispersion. Each value under energies includes the change that r²SCAN+rVV10 gave on a Γ-centred 3×3 k-mesh. The periodic cell is neutral, with one guest, and the sheet free-standing, with no substrate, metal film or field. Energies are static, with no zero-point or thermal terms, and with collinear spin and no spin–orbit coupling.", "search": "The learned potential PET-MAD-S 1.6 proposed the structures: it dropped the atom on up to ten spots of each face (or of one, where they're alike) and put it at 16 random places in the sheet, all within 2.4 Å of the defect's middle, and relaxed 14 ways through, of which 3 had their minima relaxed in DFT. The minima and tops given here were then relaxed in r²SCAN+rVV10, with every atom free and the cell fixed, the tops by a climbing elastic band. The atom was also dropped into the widest channel in r²SCAN+rVV10 itself. The path is the lowest over all those hops, which may be joined through copies by symmetry. Hops that looked far lower than the highest weren't climbed. No path was tried on which the atom stays behind in place of one of the sheet's, so a lower route may exist.", "lab_check": "The barriers are unchecked, as we found no measured one for a metal's passage through a known opening. Against related measurements, mostly on supported sheets or bulk crystals, r²SCAN+rVV10 missed two of our marks. Taking a top under the free atom's energy plus 0.3 eV as passable, it gave 4 of 5 reported outcomes (3 of them inferred with DFT's help), but not the only one that was blocked, Au at bilayer silica. For K on graphene it gave a binding 46% (0.46 eV) stronger, and a height just over 7% lower, than those on graphite, against marks of 25% and 7%. It met our marks on 6 bond lengths in graphene's holes (1.2% off on average; 4 are EXAFS fits of N-doped carbon powders) and on adatoms' sites and magnetism (5 of 6 right, but not Co's site).", "known_errors": "The search can miss a lower path or minimum. A second one, with other random starts and twice the effort, moved 5 of 58 random cases' barriers by over 0.1 eV: one down by 0.4 eV (53%), and four up by 8 to 14%. Another learned potential led DFT to a barrier over 0.1 eV lower in 2 of 27 (by 4 to 5%), and to such a deeper minimum in 1 of 28 (by 7% of its binding). Cells about twice as large moved 10 barriers by 0.05 eV on average (1.5% of their mean, but 45% of the smallest), and their binding energies by up to 7%, though the cases that depend most on the k-mesh weren't among them. In 4 cases VASP, on the same structures, differed by up to 0.02 eV in the barrier (at most 8%) and up to 0.13 eV in the binding energy (29% of that one).", "definitions": "A minimum counts if the guest has pulled none of the sheet's atoms from its place and lies within 3.2 Å of the defect's axis, or else only where no other was found. A landing is the lowest such one that an atom dropped from that side relaxed into, which can lie within the sheet, or at which the proposed paths stopped at over 2.1 Å from the middle on that side, if the way from there has the same top. A barrier is the path's top over that landing, so it leaves out the energy to get away again afterwards. The binding energy is the free atom's and the empty sheet's, less that of the deepest minimum that counts, which needn't lie on the path. A height is over the sheet's middle plane, as that lies about the atom. The solid metal is hcp Sc.", "empty_sheet": {"cell": "W27S53", "unstrained_lattice_constant_A": 3.17, "faces_are_alike": false, "widest_straight_channel_radius_to_the_nuclei_A": 1.76, "cell_moment_muB": {"r²SCAN+rVV10": 0.0, "HSE06+rVV10": 0.0, "rev-vdW-DF2": 0.0, "RPBE": 0.0}, "highest_filled_and_lowest_empty_level_from_the_upper_vacuum_eV": {"r²SCAN+rVV10": [-5.93, -4.42], "HSE06+rVV10": [-6.2, -4.24]}, "about": "This is the lowest form that was found from starts near the plain cut. One whose atoms have hopped to other sites could be lower.", "largest_move_as_the_opening_relaxed_A": 0.14}, "free_atom_moment_muB": {"r²SCAN+rVV10": 1.0, "HSE06+rVV10": 1.0, "rev-vdW-DF2": 1.0, "RPBE": 1.0}, "energies": {"barrier_from_above_eV": {"r²SCAN+rVV10": 6.38, "HSE06+rVV10": 6.23, "rev-vdW-DF2": 6.35, "RPBE": 6.59}, "barrier_from_below_eV": {"r²SCAN+rVV10": 3.99, "HSE06+rVV10": 3.76, "rev-vdW-DF2": 4.03, "RPBE": 4.31}, "binding_energy_eV": {"r²SCAN+rVV10": 4.94, "HSE06+rVV10": 4.8, "rev-vdW-DF2": 4.73, "RPBE": 4.03}, "top_over_the_free_atom_eV": {"r²SCAN+rVV10": 1.44, "HSE06+rVV10": 1.43, "rev-vdW-DF2": 1.62, "RPBE": 2.56}, "deepest_minimum_over_the_solid_metal_eV": {"r²SCAN+rVV10": -0.75}, "top_over_the_solid_metal_eV": {"r²SCAN+rVV10": 5.63}, "deepest_minimum_over_an_adatom_on_the_perfect_sheet_eV": {"r²SCAN+rVV10": -3.07, "HSE06+rVV10": -3.37, "rev-vdW-DF2": -2.92, "RPBE": -2.85}, "top_over_an_adatom_on_the_perfect_sheet_eV": {"r²SCAN+rVV10": 3.3, "HSE06+rVV10": 2.86, "rev-vdW-DF2": 3.43, "RPBE": 3.74}}, "agreement": {"barrier_from_above": "The 4 functionals span 0.36 eV (6% of r²SCAN+rVV10's value), and agree on the sign.", "binding_energy": "The 4 functionals span 0.91 eV (18% of r²SCAN+rVV10's value), and agree on the sign.", "top_over_the_free_atom": "The 4 functionals span 1.13 eV (78% of r²SCAN+rVV10's value), and agree on the sign."}, "rates": {"about": "log₁₀ of the passages a second of an atom at the upper landing, by Arrhenius's law with an assumed, and not calculated, attempt frequency of 10¹³ per second. It leaves out getting away on the far side, and the atom's leaving by easier ways.", "at_100_C": {"r²SCAN+rVV10": -73.2, "HSE06+rVV10": -71.1, "rev-vdW-DF2": -72.8, "RPBE": -76.0, "spread_in_decades": 4.9}, "at_400_C": {"r²SCAN+rVV10": -34.8, "HSE06+rVV10": -33.6, "rev-vdW-DF2": -34.5, "RPBE": -36.3, "spread_in_decades": 2.7}}, "landing_from_above": {"height_A": 2.13, "nearest_neighbours_A": {"W": [2.74, 2.74, 2.99], "S": [2.76, 2.76]}, "guest_hirshfeld_moment_muB": 0.33, "guest_bader_charge_e": 1.43, "largest_move_of_a_sheet_atom_A": 0.12, "cell_moment_muB": {"r²SCAN+rVV10": 1.0, "HSE06+rVV10": 1.0, "rev-vdW-DF2": 1.0, "RPBE": 1.0}, "highest_filled_and_lowest_empty_level_from_the_upper_vacuum_eV": {"r²SCAN+rVV10": [-4.92, -4.27], "HSE06+rVV10": [-5.21, -4.08]}}, "landing_from_below": {"height_A": -3.14, "nearest_neighbours_A": {"S": [2.41, 2.41, 2.5], "W": [3.17]}, "guest_hirshfeld_moment_muB": 0.83, "guest_bader_charge_e": 1.43, "largest_move_of_a_sheet_atom_A": 0.14, "cell_moment_muB": {"r²SCAN+rVV10": 1.0, "HSE06+rVV10": 1.0, "rev-vdW-DF2": 1.0, "RPBE": 1.0}, "highest_filled_and_lowest_empty_level_from_the_upper_vacuum_eV": {"r²SCAN+rVV10": [-4.84, -4.4], "HSE06+rVV10": [-5.03, -4.25]}}, "top_of_the_path": {"height_A": -0.59, "nearest_neighbours_A": {"S": [2.28, 2.63, 2.63], "W": [2.49, 2.72, 2.72, 3.36, 3.36]}, "guest_hirshfeld_moment_muB": 0.24, "guest_bader_charge_e": 1.47, "sheet_bonds_opened": ["S–W from 2.38 to 4.68 Å"], "sheet_bonds_made": ["S–W from 4.08 to 2.52 Å", "S–W from 4.02 to 2.50 Å"], "largest_move_of_a_sheet_atom_A": 1.67, "cell_moment_muB": {"r²SCAN+rVV10": 1.0, "HSE06+rVV10": 1.0, "rev-vdW-DF2": 1.0, "RPBE": 1.0}, "highest_filled_and_lowest_empty_level_from_the_upper_vacuum_eV": {"r²SCAN+rVV10": [-5.58, -4.54], "HSE06+rVV10": [-5.85, -4.35]}, "energy_of_bending_the_sheet_alone_eV": 7.59}, "path": {"about": "From above to below, in r²SCAN+rVV10, without the finer mesh. Energies count from the landing from above, and the images' include the smearing's entropy.", "steps": [{"minimum_eV": 0.0, "height_A": 2.13, "nearest_neighbours_A": {"W": [2.74, 2.74, 2.99], "S": [2.76, 2.76]}}, {"hop": "climbed", "top_eV": 6.31, "images_height_A": [2.13, 2.07, 1.32, 0.52, -0.59, -1.59, -2.29, -2.78, -3.14], "images_eV": [0.0, 0.14, 3.84, 5.43, 6.31, 5.74, 4.08, 3.24, 2.39], "images_cell_moment_muB": [1.0, 1.0, 1.0, 1.0, 1.0, 1.0, 1.0, 1.0, 1.0]}, {"minimum_eV": 2.39, "height_A": -3.14, "nearest_neighbours_A": {"S": [2.41, 2.41, 2.5], "W": [3.17]}}], "crosses_this_far_from_the_axis_A": 1.0, "higher_paths_tops_eV": [6.62]}, "structures": {"about": "Cartesian positions in Å, from r²SCAN+rVV10, of the guest and of 24 of the sheet's atoms about its way.", "cell": [[14.265, 8.236, 0.0], [-14.265, 8.236, 0.0], [0.0, 0.0, 17.0]], "empty": ["W 3.14 -1.81 -0.03", "W 1.51 0.87 -0.09", "S 3.07 0.00 1.52", "S 3.16 0.02 -1.60", "S -4.74 2.74 1.58", "W -1.51 0.87 -0.09", "S 0.00 0.00 -1.70", "W -3.16 3.64 0.00", "S -1.54 2.66 1.52", "S -1.60 2.73 -1.60", "W 0.00 3.63 -0.03", "S 1.54 2.66 1.52", "S 1.60 2.73 -1.60", "W 3.16 3.64 0.00", "W -1.57 -4.56 0.00", "W -3.14 -1.81 -0.03", "S -1.54 -2.66 1.52", "S -1.56 -2.75 -1.60", "W 0.00 -1.75 -0.09", "S 1.54 -2.66 1.52", "S 1.56 -2.75 -1.60", "W -4.73 0.92 0.01", "S -3.07 0.00 1.52", "S -3.16 0.02 -1.60"], "landing_from_above": ["Sc 0.00 0.39 2.00", "W 3.17 -1.82 -0.05", "W 1.60 0.89 -0.17", "S 3.08 -0.01 1.51", "S 3.24 -0.03 -1.65", "S -4.74 2.73 1.57", "W -1.60 0.89 -0.17", "S 0.00 0.00 -1.72", "W -3.16 3.64 0.00", "S -1.53 2.64 1.53", "S -1.59 2.79 -1.63", "W 0.00 3.64 -0.05", "S 1.53 2.64 1.53", "S 1.59 2.79 -1.63", "W 3.16 3.64 0.00", "W -1.58 -4.55 0.02", "W -3.17 -1.82 -0.05", "S -1.55 -2.64 1.53", "S -1.59 -2.75 -1.60", "W 0.00 -1.74 -0.09", "S 1.55 -2.64 1.53", "S 1.59 -2.75 -1.60", "W -4.74 0.91 -0.01", "S -3.08 -0.01 1.51", "S -3.24 -0.03 -1.65"], "landing_from_below": ["Sc -1.67 0.96 -3.20", "W 3.12 -1.80 -0.03", "W 1.51 1.00 -0.13", "S 3.03 0.05 1.49", "S 3.18 0.02 -1.60", "S -4.72 2.73 1.59", "W -1.39 0.82 -0.05", "S 0.09 -0.05 -1.74", "W -3.16 3.63 0.01", "S -1.47 2.64 1.51", "S -1.58 2.77 -1.60", "W 0.05 3.68 -0.05", "S 1.54 2.70 1.53", "S 1.63 2.80 -1.65", "W 3.17 3.67 -0.01", "W -1.59 -4.58 -0.01", "W -3.16 -1.88 -0.05", "S -1.57 -2.69 1.53", "S -1.62 -2.82 -1.65", "W -0.11 -1.81 -0.14", "S 1.47 -2.65 1.49", "S 1.57 -2.77 -1.60", "W -4.73 0.92 0.01", "S -3.02 -0.04 1.50", "S -3.18 -0.01 -1.61"], "top_of_the_path": ["Sc -0.92 0.53 -0.70", "W 3.26 -1.88 -0.13", "W 1.76 0.77 -0.30", "S 3.14 -0.08 1.43", "S 3.42 -0.07 -1.74", "S -4.71 2.72 1.64", "W -2.95 1.70 0.14", "S 0.55 -0.32 -2.22", "W -3.13 4.14 0.11", "S -1.56 2.91 1.63", "S -1.65 2.92 -1.55", "W 0.06 3.67 -0.03", "S 1.56 2.52 1.41", "S 1.63 2.76 -1.67", "W 3.16 3.60 -0.04", "W -1.54 -4.54 -0.04", "W -3.15 -1.89 -0.03", "S -1.40 -2.61 1.41", "S -1.57 -2.79 -1.67", "W 0.21 -1.91 -0.30", "S 1.64 -2.68 1.43", "S 1.77 -2.92 -1.74", "W -5.15 0.64 0.11", "S -3.30 -0.11 1.63", "S -3.35 -0.03 -1.55"]}, "run_times": ["relaxation with r²SCAN+rVV10 in our DFT code (3 atoms): 5 s on 8 vCPUs (AMD EPYC).", "starting structures, relaxed by the learned potential PET-MAD-S 1.6 (80 atoms): 53 s on 4 vCPUs (AMD EPYC).", "r²SCAN+rVV10 relaxations in our DFT code, with searches for lower electronic states, 20 runs (80 to 81 atoms): 63 to 494 s each on 16 vCPUs (AMD EPYC, Intel Xeon).", "a search for resting places and paths, by the learned potential PET-MAD-S 1.6 (81 atoms): 1,084 s on 8 vCPUs (AMD EPYC).", "r²SCAN+rVV10 climbing elastic band in our DFT code, with a search for lower electronic states at its top, 3 runs (81 atoms): 869 to 1,815 s each on 16 vCPUs (AMD EPYC, Intel Xeon).", "single points in our DFT code, with searches for lower electronic states, by r²SCAN+rVV10, rev-vdW-DF2, RPBE, 5 runs (1 to 81 atoms): 48 to 588 s each on 16 vCPUs (AMD EPYC, Intel Xeon).", "HSE06+rVV10 single point in our DFT code, started from r²SCAN+rVV10's, with searches for lower electronic states, 3 runs (81 atoms): 24 to 32 s each on one H100.", "single points in our DFT code, with searches for lower electronic states, by r²SCAN+rVV10 (80 atoms): 335 s on 16 vCPUs (AMD EPYC).", "HSE06+rVV10 single point in our DFT code, started from r²SCAN+rVV10's, with searches for lower electronic states, 2 runs (1 to 80 atoms): 12 to 33 s each on one H200.", "r²SCAN+rVV10 relaxation of the solid metal in our DFT code (2 atoms): 35 s on 8 vCPUs (AMD EPYC)."]}